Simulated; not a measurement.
{"material": "amorphous SiO₂/largely crystalline HfO₂ with an oxide layer of 50% In and 50% Sn", "family": "dipole layers between amorphous silica and largely crystalline hafnia", "design": {"dopant": "Sn", "codopant": "In", "share": 50}, "added_cations_1e14_per_cm2": {"In": 3.63, "Sn": 3.63}, "method": "Learned potentials made this structure. NEP89 quenched the two films, and PET-MAD relaxed them, and then, with every mass set to 25 u, melted the middle of the stack at 5000 K, held it at 3200 K for 4.5 ps, cooled it to 1400 K in 9 ps and then to 100 K, and relaxed it. r²SCAN at 500 eV (PAW, Γ point, dipole correction) then relaxed it for up to 12 steps, towards 0.12 eV/Å. Atoms tagged 0 stayed where the potentials put them, and those tagged 2 moved as one body. The undoped stacks' and crystalline oxides' values were calculated beforehand in the DFT code, with the same PAW files. A threshold shift is the vacuum step of a blank, which is the same stack with a layer of HfO₂, less this stack's.", "check_against_measurements": "This method missed its check: for six elements, differences between mean shifts were 0.32 V off, where 0.25 was allowed and predicting no change gives 0.44. That supports a large change's direction, and not its size. The other quantities are unchecked. No measured shift was compared for In. No measured shift was compared for Sn.", "limits": "There is no silicon channel, gate metal or fixed charge, and the layer was put at the interface by hand. The potentials have no explicit long-range electrostatics. PET-MAD's energies favour large dipoles more than r²SCAN's do, so it probably exaggerates differences between layers. The slab's free faces can set its gap. The melt's height is fixed by an assumed volume for each oxide, which the added thickness mostly repeats.", "note": "This is one small glass. Its step scatters from glass to glass by 0.6 to 1.2 V, depending on the layer, so only the mean of many is a prediction. A state's shares are as the DFT code divides it among the atoms, and another division would give other shares.", "zero_of_the_shifts": "The blank only adds HfO₂ to HfO₂, which should shift nothing, yet its vacuum step lies 0.26 ± 0.05 V from that of the stack with no layer, for an unknown cause. So the zero of these shifts is unsure by about that much, and those from the blank were mostly more negative than the measured ones. This layer's mean shift is negative from the blank and positive from the stack with no layer, so the calculation doesn't show which way it moves a threshold.", "threshold_shift_of_all_cells_V": {"mean": -0.106, "standard_error": 0.069, "cells": 125, "mean_from_the_stack_with_no_layer": 0.149}, "r2SCAN": {"vacuum_step_hafnia_less_silica_eV": -2.087, "slab_gap_eV": 2.844, "highest_filled_state_shares": {"O": 0.96, "Si": 0.0, "Hf": 0.01, "In": 0.0, "Sn": 0.02}, "lowest_empty_state_shares": {"O": 0.56, "Si": 0.02, "Hf": 0.06, "In": 0.21, "Sn": 0.15}, "threshold_shift_V": 0.495, "largest_force_left_eV_per_angstrom": 0.095, "dopants": {"In": {"effective_coordination_number": 4.6, "oxygen_bond_angstrom": 2.142, "share_of_its_oxygens_on_Si": 0.27, "share_of_its_oxygens_on_Hf": 0.47}, "Sn": {"effective_coordination_number": 5.36, "oxygen_bond_angstrom": 2.064, "share_of_its_oxygens_on_Si": 0.11, "share_of_its_oxygens_on_Hf": 0.68}}, "Si_O_Si_bridges": 45, "oxygens_on_one_Si": 6, "O_O_bonds": 0}, "structure_from_the_learned_potentials": {"cell_angstrom": [10.5, 10.5, 29.0], "elements": "O O O Si O Si O Si O O O Si Si O Si O Si O O Si O O O Si Si O O O Si Si O Si O Si O Si O Si O Si O O Si O Si O O O O Si O O O O O O O O O O Si O Si O Si O O O O O Si O O O O O Hf O Hf Hf Hf Hf O O O O Hf O O Hf O O Hf O O Hf O O Hf O O O Hf O O O O Hf O Hf Hf O O O Hf O Hf O Hf O Hf O O Hf O O O O O O O O O O Hf Hf O Hf O Hf O O Hf O In Sn O O O O Sn Sn O O O O O In O O In Sn O O O In", "tags": "0001011001011100000101101101110001101010100110110100101011000011010100011111211122112121222222122211211121212212221112121112222121121121221221121111111111111111111111", "positions_angstrom": [[5.747, 2.725, 7.574], [1.735, 3.892, 5.606], [0.318, 4.396, 7.752], [6.105, 3.149, 9.109], [6.294, 5.914, 7.434], [3.29, 3.901, 10.654], [1.891, 4.004, 9.784], [0.259, 4.372, 6.125], [9.318, 0.576, 5.344], [7.854, 5.598, 12.377], [5.131, 6.697, 5.338], [9.581, 8.842, 11.042], [0.664, 4.941, 9.264], [0.41, 2.124, 12.049], [8.843, 1.992, 6.004], [10.344, 5.91, 5.722], [7.461, 5.685, 8.536], [9.013, 8.357, 5.984], [1.593, 8.544, 7.708], [6.532, 9.113, 11.16], [6.5, 4.325, 5.383], [5.5, 8.859, 9.923], [7.854, 2.434, 17.931], [5.953, 2.95, 5.985], [1.467, 8.035, 9.218], [6.416, 7.891, 12.288], [3.918, 0.04, 8.571], [9.859, 5.02, 10.33], [8.765, 6.022, 11.059], [4.188, 8.938, 8.975], [9.634, 3.344, 5.514], [9.035, 6.769, 6.186], [1.346, 0.962, 8.376], [1.805, 2.401, 12.833], [6.093, 2.753, 12.643], [6.416, 5.857, 5.805], [0.24, 8.802, 9.916], [2.049, 9.017, 6.225], [6.566, 1.981, 10.115], [10.226, 0.905, 8.407], [7.57, 6.392, 9.987], [4.352, 7.884, 7.677], [3.193, 3.701, 6.334], [1.219, 6.453, 9.201], [6.762, 6.557, 13.161], [0.735, 9.336, 5.368], [2.912, 8.421, 9.86], [5.482, 5.622, 13.656], [9.304, 1.963, 7.573], [6.756, 1.625, 11.714], [8.743, 6.346, 7.758], [9.842, 10.011, 7.68], [0.528, 3.137, 18.405], [4.4, 3.028, 5.421], [8.053, 9.147, 10.558], [3.531, 5.275, 6.815], [4.672, 3.715, 9.753], [3.002, 2.656, 11.728], [7.236, 1.981, 5.669], [2.794, 10.474, 6.333], [9.833, 9.723, 6.08], [7.792, 6.409, 5.23], [9.777, 1.105, 11.541], [8.355, 1.635, 12.064], [3.943, 6.858, 6.441], [9.767, 1.069, 9.928], [7.516, 4.09, 8.853], [10.341, 7.045, 14.979], [2.828, 7.73, 5.628], [3.059, 2.506, 7.456], [2.815, 0.906, 7.686], [6.24, 0.059, 11.85], [3.454, 6.876, 14.834], [5.815, 8.037, 16.751], [9.953, 5.115, 17.09], [9.549, 7.328, 11.625], [0.522, 5.575, 23.339], [2.219, 7.843, 20.211], [9.178, 3.979, 18.559], [9.367, 9.249, 18.097], [2.273, 8.239, 22.234], [7.521, 5.576, 23.339], [9.98, 1.954, 15.544], [1.961, 2.691, 16.201], [7.522, 6.828, 21.756], [5.89, 2.77, 19.918], [9.271, 8.239, 22.237], [2.139, 5.511, 19.167], [7.519, 4.104, 21.951], [5.768, 2.988, 22.241], [0.52, 9.354, 21.952], [9.27, 4.428, 23.766], [7.522, 0.323, 23.345], [7.519, 1.577, 21.764], [9.34, 9.898, 16.244], [0.521, 0.322, 23.346], [5.776, 9.676, 23.767], [2.271, 4.426, 23.769], [0.606, 1.512, 19.664], [1.88, 5.284, 16.205], [7.524, 9.357, 21.948], [5.926, 8.023, 19.824], [7.575, 6.633, 19.575], [3.956, 3.046, 18.204], [5.766, 1.62, 23.718], [5.936, 4.505, 16.109], [2.269, 6.868, 23.707], [0.536, 6.778, 19.682], [5.771, 6.871, 23.709], [4.02, 5.575, 23.337], [5.68, 4.194, 18.253], [4.018, 4.102, 21.949], [9.269, 9.674, 23.77], [9.272, 1.618, 23.718], [5.212, 6.434, 15.839], [9.25, 8.017, 20.045], [5.542, 9.339, 18.252], [2.268, 1.616, 23.72], [8.291, 1.12, 16.345], [5.768, 4.43, 23.763], [4.009, 1.501, 19.626], [4.363, 5.698, 17.651], [1.965, 1.183, 13.893], [2.269, 2.985, 22.244], [0.521, 6.827, 21.754], [4.021, 6.828, 21.754], [2.273, 9.673, 23.764], [7.498, 5.107, 18.22], [9.273, 6.869, 23.711], [5.729, 0.247, 19.874], [2.065, 9.508, 16.081], [0.521, 1.575, 21.762], [2.307, 2.671, 20.182], [3.715, 8.178, 18.23], [9.269, 2.988, 22.243], [3.909, 6.654, 19.531], [4.018, 1.576, 21.762], [5.774, 8.239, 22.235], [5.638, 5.519, 19.82], [4.023, 0.323, 23.345], [4.026, 9.355, 21.951], [9.211, 2.668, 20.172], [7.498, 1.238, 19.65], [0.521, 4.102, 21.952], [0.292, 3.999, 15.311], [2.279, 9.568, 18.185], [9.344, 0.224, 19.553], [3.434, 5.279, 11.479], [1.666, 3.896, 13.598], [4.039, 0.216, 17.956], [8.784, 6.34, 15.925], [1.215, 0.877, 15.752], [7.388, 10.322, 17.936], [0.74, 0.429, 17.811], [8.362, 7.464, 17.69], [9.407, 5.487, 19.877], [6.962, 1.628, 15.147], [6.859, 3.547, 14.383], [2.268, 0.197, 19.856], [10.002, 10.055, 12.044], [3.279, 5.339, 13.45], [2.262, 4.019, 17.722], [8.699, 4.524, 14.904], [0.687, 8.108, 18.055], [7.192, 6.934, 14.736], [1.614, 7.399, 15.862]]}, "structure_after_r2SCAN": {"cell_angstrom": [10.5, 10.5, 29.0], "elements": "O O O Si O Si O Si O O O Si Si O Si O Si O O Si O O O Si Si O O O Si Si O Si O Si O Si O Si O Si O O Si O Si O O O O Si O O O O O O O O O O Si O Si O Si O O O O O Si O O O O O Hf O Hf Hf Hf Hf O O O O Hf O O Hf O O Hf O O Hf O O Hf O O O Hf O O O O Hf O Hf Hf O O O Hf O Hf O Hf O Hf O O Hf O O O O O O O O O O Hf Hf O Hf O Hf O O Hf O In Sn O O O O Sn Sn O O O O O In O O In Sn O O O In", "tags": "0001011001011100000101101101110001101010100110110100101011000011010100011111211122112121222222122211211121212212221112121112222121121121221221121111111111111111111111", "positions_angstrom": [[5.747, 2.725, 7.574], [1.735, 3.892, 5.606], [0.318, 4.396, 7.752], [6.144, 3.146, 9.082], [6.294, 5.914, 7.434], [3.401, 3.908, 10.587], [2.017, 4.089, 9.716], [0.259, 4.372, 6.125], [9.318, 0.576, 5.344], [8.028, 5.442, 12.242], [5.131, 6.697, 5.338], [9.628, 8.856, 11.003], [0.754, 4.96, 9.216], [0.486, 2.08, 11.931], [8.843, 1.992, 6.004], [10.344, 5.91, 5.722], [7.461, 5.685, 8.536], [9.013, 8.357, 5.984], [1.593, 8.544, 7.708], [6.644, 9.099, 11.05], [6.5, 4.325, 5.383], [5.567, 8.868, 9.859], [8.37, 2.445, 17.525], [5.953, 2.95, 5.985], [1.528, 8.059, 9.223], [6.618, 7.854, 12.15], [3.918, 0.04, 8.571], [9.964, 4.984, 10.273], [8.89, 5.991, 10.956], [4.225, 8.947, 8.955], [9.634, 3.344, 5.514], [9.035, 6.769, 6.186], [1.346, 0.962, 8.376], [1.98, 2.254, 12.554], [6.111, 2.731, 12.546], [6.416, 5.857, 5.805], [0.354, 8.864, 9.965], [2.049, 9.017, 6.225], [6.581, 1.927, 10.036], [10.226, 0.905, 8.407], [7.635, 6.396, 9.97], [4.352, 7.884, 7.677], [3.193, 3.701, 6.334], [1.238, 6.491, 9.184], [7.009, 6.512, 12.97], [0.735, 9.336, 5.368], [2.976, 8.413, 9.863], [5.757, 5.604, 13.501], [9.304, 1.963, 7.573], [6.798, 1.605, 11.629], [8.743, 6.346, 7.758], [9.842, 10.011, 7.68], [1.136, 3.087, 17.985], [4.4, 3.028, 5.421], [8.141, 9.141, 10.407], [3.531, 5.275, 6.815], [4.777, 3.807, 9.696], [3.122, 2.5, 11.416], [7.236, 1.981, 5.669], [2.794, 10.474, 6.333], [9.833, 9.723, 6.08], [7.792, 6.409, 5.23], [9.793, 1.106, 11.508], [8.4, 1.745, 11.997], [3.943, 6.858, 6.441], [9.738, 1.018, 9.91], [7.516, 4.09, 8.853], [10.828, 6.929, 14.613], [2.828, 7.73, 5.628], [3.059, 2.506, 7.456], [2.815, 0.906, 7.686], [6.375, 0.021, 11.795], [3.946, 6.987, 14.682], [6.522, 7.906, 16.505], [10.673, 5.176, 16.759], [9.591, 7.329, 11.562], [1.184, 5.516, 22.895], [2.846, 7.734, 19.767], [9.794, 3.95, 18.114], [10.065, 9.272, 17.714], [2.935, 8.181, 21.79], [8.183, 5.517, 22.895], [10.441, 2.019, 15.324], [2.558, 2.417, 15.872], [8.185, 6.769, 21.312], [6.536, 2.728, 19.524], [9.934, 8.18, 21.793], [2.737, 5.41, 18.666], [8.182, 4.045, 21.508], [6.431, 2.93, 21.797], [1.183, 9.296, 21.508], [9.932, 4.369, 23.322], [8.185, 0.265, 22.901], [8.182, 1.519, 21.32], [10.129, 9.992, 15.814], [1.184, 0.264, 22.902], [6.438, 9.618, 23.323], [2.934, 4.367, 23.325], [1.25, 1.472, 19.248], [2.561, 5.067, 15.613], [8.186, 9.298, 21.504], [6.607, 8.002, 19.466], [8.215, 6.612, 19.13], [4.627, 2.97, 17.778], [6.428, 1.561, 23.274], [6.408, 4.424, 15.768], [2.932, 6.809, 23.263], [1.166, 6.678, 19.224], [6.433, 6.812, 23.265], [4.682, 5.517, 22.893], [6.35, 4.115, 17.852], [4.68, 4.044, 21.505], [9.932, 9.616, 23.326], [9.935, 1.559, 23.274], [5.689, 6.409, 15.58], [9.943, 7.979, 19.6], [6.211, 9.274, 17.886], [2.931, 1.557, 23.276], [8.774, 1.095, 15.96], [6.431, 4.371, 23.319], [4.667, 1.436, 19.19], [4.922, 5.585, 17.323], [2.182, 0.983, 13.528], [2.931, 2.927, 21.8], [1.183, 6.768, 21.31], [4.684, 6.77, 21.31], [2.936, 9.615, 23.321], [8.148, 5.148, 17.663], [9.936, 6.81, 23.267], [6.397, 0.207, 19.461], [2.633, 9.474, 15.706], [1.183, 1.517, 21.318], [2.958, 2.615, 19.726], [4.385, 8.124, 17.867], [9.932, 2.929, 21.799], [4.517, 6.559, 19.119], [4.68, 1.518, 21.318], [6.436, 8.181, 21.791], [6.342, 5.485, 19.379], [4.686, 0.264, 22.901], [4.688, 9.297, 21.507], [9.844, 2.638, 19.717], [8.143, 1.204, 19.246], [1.184, 4.044, 21.508], [0.718, 3.953, 14.995], [2.966, 9.52, 17.741], [9.954, 0.181, 19.208], [3.57, 5.187, 11.546], [1.924, 3.721, 13.327], [4.725, 0.147, 17.53], [9.261, 6.287, 15.627], [1.561, 0.722, 15.411], [8.075, 10.263, 17.509], [1.308, 0.285, 17.523], [9.054, 7.497, 17.295], [9.99, 5.424, 19.456], [7.448, 1.565, 14.768], [7.268, 3.519, 14.057], [2.953, 0.142, 19.418], [9.933, 10.062, 12.062], [3.549, 5.194, 13.531], [2.905, 3.859, 17.238], [9.121, 4.458, 14.721], [1.359, 8.02, 17.601], [7.622, 6.871, 14.465], [2.068, 7.385, 15.516]]}, "run_times": ["melt and quench of 2 cells with the learned potential PET-MAD, 64 runs (166 atoms): 2,500 to 6,075 s each on 4 vCPUs (AMD EPYC, Intel Xeon).", "r²SCAN relaxation, 127 runs (166 atoms): 131 to 1,155 s each on 16 vCPUs (AMD EPYC, Intel Xeon).", "HSE06 single point, 4 runs (166 atoms): 437 to 1,219 s each on 16 vCPUs (AMD EPYC, Intel Xeon)."]}